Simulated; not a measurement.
{"title": "Diffusion of Nb through hexagonal MoC, as an interstitial", "series": ["Guests in hexagonal MoC, between the sites", "Nb in conducting carbides, between the sites"], "method": "Plane-wave PAW DFT in our DFT code, in a neutral periodic cell of the ideal crystal, of fixed size, at 0 K, with no zero-point energy or spin–orbit coupling. The learned potentials PET-MAD-S 1.6 and PET-OMat-S 1.0 proposed starting structures, and give none of the values. r²SCAN relaxed them with quicker settings: a 2×2×2 k-mesh, a smearing of 0.2 eV, coarser grids, larger cores for a host's late metals, and plane waves that fade out around 390 eV. r²SCAN's energies are single points at those structures, on a 6×6×6 mesh (interpolated from a coarser one) with that cutoff at 450 eV and a search for lower electronic and magnetic states, and are extrapolated from a smearing of 0.1 eV to none. PBEsol, RPBE and optB86b-vdW gave single points on the coarse mesh, with spin only where r²SCAN has moments and with those structures stretched to each one's own lattice, and take r²SCAN's correction for the mesh.", "search": "As the barrier was high, each potential led a search of its own. In the one that is kept, the potential found 40 forms and tried 161 paths between them. Over both, r²SCAN made 115 relaxations, screened the saddles that could matter by single points, and made 136 climbing-image elastic bands, from bent starts. No saddle's vibrations were calculated. The search lets the guest push out a host atom that stays near, but adds no other defect to the ideal crystal. This is diffusion through the perfect lattice, while in a real film grain boundaries are often much faster.", "definitions": "The migration barrier is the highest saddle of the lowest path found on which the guest can travel without end, over the defect's lowest form. The highest saddle over the guest's own element is the solution energy plus the barrier. The guest comes from body-centred cubic Nb. The host's formation energy takes its carbon from diamond. A relaxation volume is by how much the defect would swell the crystal at a fixed shape (which the bulk modulus also assumes), and directions are on the conventional cell's three axes.", "known_errors": "Interstitials' barriers in compounds haven't been checked against measurements. In tests, a final mesh 1.6 times as dense moved 9 barriers by 0.01 eV on average (0.4% of their size, and 0.03 eV at most), and 21 vacancies' formation energies by 0.03 eV on average (1.4% of their size, and 0.13 eV at most). Cells of twice the size moved 14 barriers by 0.09 eV on average (3.0% of their size, and 0.39 eV at most), and 12 vacancies' formation energies by 0.07 eV on average (2.3% of their size, and 0.29 eV at most). VASP in our DFT code's place moved 7 barriers by 0.01 eV on average (0.3% of their size, and 0.02 eV at most), and 4 vacancies' formation energies by 0.01 eV on average (0.3% of their size, and 0.02 eV at most). The search can miss a lower path or form. Of 53 routes that a test searched again, twice as hard and with other potentials, 4 ended with a saddle or a resting form over 0.1 eV lower, and 2 with one that much higher, by up to 23% of the barrier. ", "host": {"name": "hexagonal MoC", "structure": "WC type", "space_group": "P-6m2 (187)", "r²SCAN lattice constants, Å": [2.912, 2.912, 2.817], "r²SCAN bulk modulus, GPa": 365, "supercell": "128 sites, at least 11.27 Å from their images", "formation energy, eV per atom": {"r²SCAN": -0.21, "PBEsol": -0.23, "RPBE": -0.18, "optB86b-vdW": -0.23}, "r²SCAN mean Bader charges, e": {"Mo": 1.34, "C": -1.34}, "r²SCAN chemical potentials, in eV from the pure elements'": {"Mo-rich": {"Mo": 0.0, "C": -0.43}, "C-rich": {"Mo": -0.43, "C": 0.0}}}, "values": {"migration barrier, eV": {"r²SCAN": 3.68, "PBEsol": 4.0, "RPBE": 3.6, "optB86b-vdW": 3.74}, "solution energy, eV": {"r²SCAN": 8.48, "PBEsol": 8.38, "RPBE": 8.2, "optB86b-vdW": 8.33}, "highest saddle over the guest's own element, eV": {"r²SCAN": 12.16, "PBEsol": 12.38, "RPBE": 11.8, "optB86b-vdW": 12.06}, "directions": "That barrier is for travel within the (0 0 1) plane or any equivalent.", "migration barrier in all three dimensions (an upper bound), eV": {"r²SCAN": 3.94, "PBEsol": 4.15, "RPBE": 3.74, "optB86b-vdW": 3.88}, "with the guest never resting on a host atom's site": {"lowest such form over the lowest of all, eV": {"r²SCAN": 0.83, "PBEsol": 0.71, "RPBE": 0.78, "optB86b-vdW": 0.75}, "migration barrier from that form, eV": {"r²SCAN": 3.48, "PBEsol": 3.53, "RPBE": 3.29, "optB86b-vdW": 3.33}}, "agreement": "r²SCAN, PBEsol, RPBE and optB86b-vdW put the migration barrier from 3.60 to 4.00 eV, a spread of 11% of r²SCAN's value."}, "rates": {"about": "Each is log₁₀ of a rate in s⁻¹, as ν exp(−E/kT) with that functional's energy. ν is 3.5 THz, the frequency in a sine-shaped well of the limiting hop's r²SCAN height, length and mass. That leaves out the entropy and the number of equivalent hops, which can add two or more decades, and an error of 0.1 eV is 0.75 decades at 400 °C.", "one interstitial's passages over the highest saddle": {"100 °C": {"r²SCAN": -37.2, "PBEsol": -41.5, "RPBE": -36.1, "optB86b-vdW": -38.0}, "400 °C": {"r²SCAN": -15.0, "PBEsol": -17.4, "RPBE": -14.4, "optB86b-vdW": -15.5}, "800 °C": {"r²SCAN": -4.8, "PBEsol": -6.2, "RPBE": -4.4, "optB86b-vdW": -5.0}}}, "the lowest form, in r²SCAN": {"form": "The guest is on a site of Mo, 0.07 Å from its centre. Empty or shared site: C (2.2 Å from the guest). An atom of C (2.3 Å from the guest) lies off the sites, 1.59 Å from an atom of C. An atom of Mo (2.9 Å from the guest) lies off the sites, 2.23 Å from an atom of C.", "guest's nearest atoms' distances, Å": {"C": [2.2, 2.2, 2.21, 2.25, 2.25, 2.31], "Mo": [2.8]}, "guest's Bader charge, e": 1.63, "guest's Bader volume, Å³": 10.9, "guest's moment, μB": 0.0, "relaxation volume, Å³": 21.0, "atoms around the guest (x y z from it, Å)": "C -1.49 -0.80 1.41; C 1.46 -0.81 1.43; C -1.44 -0.81 -1.47; C -0.01 1.75 1.41; C 0.10 1.71 -1.46; C 1.55 0.94 -1.44; Mo -0.01 0.05 2.80; Mo 0.00 0.01 -2.89; Mo -1.50 -2.49 -0.02; Mo -2.92 0.06 -0.03; Mo 2.22 -1.22 -1.45; Mo -1.45 2.57 -0.02; Mo 1.34 -2.69 0.11; Mo 1.45 2.67 0.02; Mo 3.07 0.24 0.17"}, "the highest saddle, in r²SCAN": {"on a hop in which": "the guest moves 2.45 Å, an atom of Mo moves 2.03 Å, an atom of Mo moves 2.02 Å, an atom of C moves 1.72 Å and an atom of C moves 1.72 Å", "guest's nearest atoms' distances, Å": {"C": [1.91, 2.19, 2.25, 2.45], "Mo": [2.21, 2.23]}, "guest's Bader charge, e": 1.2, "guest's Bader volume, Å³": 10.4, "guest's moment, μB": 0.0, "relaxation volume, Å³": 25.8, "atoms around the guest (x y z from it, Å)": "C 1.06 0.87 -1.33; C 0.79 0.81 1.87; Mo 1.01 -1.85 0.67; Mo -1.00 1.91 0.55; C -0.70 -1.89 -0.99; C -2.14 0.71 -0.97; Mo -2.30 -1.01 0.46; C -0.77 -1.83 1.89; Mo 0.82 -1.02 -2.43; Mo 2.28 1.58 0.40; Mo -0.66 1.58 -2.40; C -2.22 0.72 1.90; C 2.34 -1.90 -1.03; Mo -2.12 -0.98 -2.38; Mo 0.77 -0.95 3.24"}, "path": {"about": "Energies here are r²SCAN's with the quicker settings, over form A, which is the lowest with the final ones. These hops can be repeated without end, and each round advances the guest by 2.52 Å along [2 1 0] on average.", "forms": {"A": {"energy, eV": 0.0, "form": "The guest is on a site of Mo, 0.07 Å from its centre. Empty or shared site: C (2.2 Å from the guest). An atom of C (2.3 Å from the guest) lies off the sites, 1.59 Å from an atom of C. An atom of Mo (2.9 Å from the guest) lies off the sites, 2.23 Å from an atom of C."}, "B": {"energy, eV": 2.43, "form": "The guest is on a site of Mo, 0.09 Å from its centre. An atom of Mo (3.0 Å from the guest) lies off the sites, 1.8 Å from an atom of C."}, "C": {"energy, eV": 0.08, "form": "The guest is on a site of Mo, 0.3 Å from its centre. Empty or shared site: C (2.5 Å from the guest). An atom of C (2.3 Å from the guest) lies off the sites, 1.59 Å from an atom of C. An atom of Mo (2.4 Å from the guest) lies off the sites, 2.24 Å from an atom of C."}}, "hops": [{"from": "A", "to": "B", "in which": "an atom of C moves 1.66 Å", "top, eV": 2.52}, {"from": "B", "to": "A", "in which": "an atom of C moves 1.66 Å", "top, eV": 2.52}, {"from": "A", "to": "C", "in which": "an atom of Mo moves 1.52 Å", "top, eV": 1.43}, {"from": "C", "to": "C", "in which": "the guest moves 2.45 Å, an atom of Mo moves 2.03 Å, an atom of Mo moves 2.02 Å, an atom of C moves 1.72 Å and an atom of C moves 1.72 Å", "top, eV": 3.72}, {"from": "C", "to": "C", "in which": "an atom of C moves 1.72 Å, an atom of C moves 1.72 Å and an atom of Mo moves 1.42 Å", "top, eV": 2.94}, {"from": "C", "to": "A", "in which": "an atom of Mo moves 1.52 Å", "top, eV": 1.43}]}, "run_times": ["r²SCAN relaxation of the perfect supercell, in our DFT code (128 atoms): 54 s on 16 vCPUs (AMD EPYC).", "r²SCAN single points at the full cutoff, on the fine mesh with a search for lower electronic states, and on the coarse mesh, in our DFT code (128 atoms): 450 s on 16 vCPUs (AMD EPYC).", "single points in PBEsol, RPBE, optB86b-vdW, in our DFT code (128 atoms): 96 s on 8 vCPUs (AMD EPYC).", "relaxations of a reference crystal or molecule in each functional, in our DFT code, 8 runs (1 to 8 atoms): 4 to 15 s each on 8 vCPUs (AMD EPYC).", "a search for forms and paths with the learned potential PET-OMat-S 1.0, which only proposes structures, 2 runs (129 atoms): 4,069 to 4,207 s each on 8 vCPUs (AMD EPYC).", "a stretch of the search for the lowest path, which is many r²SCAN relaxations and elastic bands, in our DFT code, 3 runs (129 atoms): 730 to 2,725 s each on one H100.", "a search for forms and paths with the learned potential PET-MAD-S 1.6, which only proposes structures (129 atoms): 6,435 s on 8 vCPUs (AMD EPYC).", "r²SCAN single points at the full cutoff, on the fine mesh with a search for lower electronic states, and on the coarse mesh, in our DFT code, 7 runs (129 atoms): 29 to 36 s each on one H100.", "single points in PBEsol, RPBE, optB86b-vdW, in our DFT code (129 atoms): 36 s on one H100."]}